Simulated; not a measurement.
{"formula": "Pb2NbO2(SeO3)2Cl", "space_group": "P2_1", "property": "refractive index and optical absorption", "method": {"name": "r²SCAN by independent particles, moved to HSE06's gap, without excitons, local fields, phonons or spin–orbit coupling", "program": "dft", "known_error": "In our tests on 54 crystals with direct gaps over 1.2 eV, it missed the refractive index measured below the gap by 3% on average, while Abbe numbers were about a quarter too high, and absorption near the edge was often only half the measured."}, "notes": ["If p, d or f levels of Pb form a band edge, spin–orbit coupling mixes them, which can brighten a weak or forbidden transition, though not one that parity forbids, and can shrink the spread between polarisations.", "The onsets share the error of HSE06's gap. In our tests on 25 oxides of early transition metals to which it gave 2 to 4 eV, HSE06 missed the measured gap, mostly an edge of absorption, by 0.4 eV on average, and was usually too wide.", "In our tests on five halides of Tl or Pb, HSE06's gap with the coupling was 0.4 to 1.0 eV narrower than the measured one.", "Coordinates of k are in the reciprocal axes of the conventional cell.", "The remaining notes are on the crystal's structure and ground state.", "The gap in r²SCAN is typically 20 to 30% too narrow, by our tests."], "values": {"refractive_index_at_long_wavelengths": 2.05, "electronic_permittivity": 4.22, "refractive_index_at_589_nm": 2.11, "refractive_index_at_589_nm_by_polarisation": {"at 13° from a": 2.02, "at 35° from c": 2.15, "along b": 2.16}, "birefringence_at_long_wavelengths": 0.131, "birefringence_at_589_nm": 0.144, "abbe_number": 26, "onset_of_direct_absorption_at_1_per_μm_eV": 4.25, "onset_above_band_gap_eV": 0.66, "onset_of_direct_absorption_at_10_per_μm_eV": 4.92, "direct_absorption_at_589_nm_per_μm": 0, "efficiency_of_an_ideal_solar_cell_0.5_μm_thick_by_direct_absorption_percent": 0.1}, "structure": {"cell": {"a": 8.656, "b": 5.429, "c": 10.803, "beta": 112.31}, "sites": [["Pb", "2a", 0.1837, 0, 0.202], ["Pb", "2a", 0.3122, 0.4523, 0.5213], ["Nb", "2a", 0.342, 0.4465, 0.9302], ["Se", "2a", 0.1142, 0.9479, 0.7932], ["Se", "2a", 0.483, 0.4443, 0.2715], ["Cl", "2a", 0.1421, 0.9306, 0.4523], ["O", "2a", 0.0918, 0.3998, 0.2654], ["O", "2a", 0.1262, 0.2184, 0.8807], ["O", "2a", 0.1759, 0.7344, 0.923], ["O", "2a", 0.3185, 0.3815, 0.1267], ["O", "2a", 0.3289, 0.505, 0.7648], ["O", "2a", 0.421, 0.6967, 0.3339], ["O", "2a", 0.4383, 0.2198, 0.3672], ["O", "2a", 0.4695, 0.1415, 0.9637]], "relaxed_in": "r²SCAN", "starting_structure": "a measured one from the Crystallography Open Database"}, "ground_state": {"method": "r²SCAN", "program": "dft", "energy_above_hull_meV_per_atom": 0, "magnetic_order": "none"}, "notes_on_the_results": {"notes": ["Every transition is moved up by 0.88 eV, which makes the least direct gap 3.75 eV, as in HSE06. The band gap in HSE06 is 3.59 eV, and without phonons nothing is absorbed between the two.", "The transition across r²SCAN's least direct gap, at the zone-boundary point k = (0, 0, 0.5), is forbidden or nearly so: its Kane energy 2|p|²/m is under 0.01 eV. The first transition at that point whose mean Kane energy is 1 eV or more lies 2.17 eV higher.", "Direct absorption that is under 1 per μm, but can still matter in a thick piece, begins at the least direct gap of 3.75 eV.", "Some polarisation reaches 1 per μm at 3.90 eV, and at 4.72 eV all of them do, a spread of 0.82 eV. The first polarisation lies along b and the last at 12° from c, 90° apart. In between, the strongest absorption falls back to 0.86 per μm, at 4.20 eV.", "Up to 11 eV, the mean ε₂, smoothed, has a peak of 6.6 at 7.4 eV."]}, "run_times": {"this_property": ["HSE06 single point with band energies (28 atoms, 30 k-points, bands at 7 k-points): 61 s on 32 vCPUs (AMD EPYC).", "r²SCAN single point with independent-particle optics, 2 runs (28 atoms, 36 k-points): 48 s (1 k-point for the optics, 57 empty bands) and 10 min (105 empty bands) on 4 vCPUs (AMD EPYC).", "Together these used 77 vCPU-minutes."]}}